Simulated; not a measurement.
{"formula": "VSe5", "space_group": "Cmcm", "property": "vacancy", "of": {"defect": "Se vacancy", "site": ["Se", "8f", 0, 0.4289, 0.6546], "charge": 0}, "method": {"name": "r²SCAN+rVV10 supercell, relaxed in a fixed cell", "program": "dft", "known_error": "In 25 pure metals the vacancy's energy was 0.3 eV from the measured one on average and up to 1.1 eV off; no alloy or metallic compound was checked, and of magnetic compounds only two oxides, whose O vacancies were 0.3 and 0.9 eV too high."}, "notes": ["It is in an antiferromagnetic supercell of 96 atoms that repeats every 13.9 Å.", "An element's sites are numbered in the order in which the structure lists them.", "The remaining notes are on the crystal's structure and ground state.", "r²SCAN+rVV10 can give a metal moments that are too large, or that the real one lacks, and can choose the wrong order."], "caution": "Some of these results are doubtful; see the notes after them.", "values": {"formation_energy_with_its_atom_put_in_its_element_eV": 0.68, "the_same_with_no_atom_moved_eV": 1.6, "element_as": "trigonal Se (space group P3_121)", "change_of_net_moment_muB": 0.9}, "structure": {"cell": {"a": 3.553, "b": 13.451, "c": 11.98}, "sites": [["V", "4c", 0, 0.1847, 0.25], ["Se", "4c", 0, 0.8238, 0.25], ["Se", "8f", 0, 0.2842, 0.0661], ["Se", "8f", 0, 0.4289, 0.6546]], "relaxed_in": "r²SCAN+rVV10", "starting_structure": "a calculated one from the Alexandria database"}, "ground_state": {"method": "r²SCAN+rVV10", "program": "dft", "energy_above_hull_meV_per_atom": 15, "magnetic_order": "antiferromagnetic"}, "notes_on_the_results": {"notes": ["Of the sites that DFT relaxed, the cheapest is Se3. The energy with no atom moved is rough, since it adds the gain by relaxing as found on the relaxation's coarser k-points.", "Relaxing moves the nearest atoms: 1 Se by 1.12 Å inwards; 2 V by 0.13 Å outwards.", "The defect shifts the Fermi level of so small a cell, so the energy can lie 0.5 eV above a lone defect's.", "The final run's finer k-points raised the vacancy's energy by 0.17 eV, which is included. Relaxed again without the vacancy, the supercell stays 0.10 eV above the undistorted crystal, so the vacancy is set against the undistorted one, with only 0.05 eV taken off for that. A learned potential (PET-OMat) gave DFT its first guesses, and found no other low minimum by pushing the atoms around this vacancy. DFT also started from the undistorted crystal, and that gave the form that counts. Also relaxed: another Se3, at the same energy (its largest move is Se's 1.15 Å); Se3 from its first guess, 0.06 eV higher (its largest move is Se's 1.14 Å); Se2, 0.20 eV higher (its largest move is Se's 0.42 Å and its shortest new contact is Se–Se at 2.47 Å); another Se2, 0.20 eV higher; a third Se2, 0.22 eV higher; a fourth Se2, 0.22 eV higher; a third Se3, 0.27 eV higher; a fourth Se3, 0.27 eV higher; Se1, 0.29 eV higher; another Se1, 0.29 eV higher. Part of that comparison is only on the relaxation's coarser k-points.", "The crystal lies above a mixture that has elemental Se, so Se's chemical potential in it may be above the element's, which would raise the energy by as much.", "The remaining notes are on the crystal's structure and ground state.", "In its magnetic order, a distortion shifts atoms by up to 0.02 Å, which is averaged out in the structure that is given.", "The ground state's bands, in r²SCAN+rVV10, touch or overlap only slightly, and that functional can close a real gap."]}, "run_times": {"this_property": ["The learned potential PET-OMat, relaxations of a supercell with a vacancy (95 atoms, 10 defect positions): 3.2 min on 16 vCPUs (AMD EPYC).", "r²SCAN+rVV10 relaxation in a fixed cell, 21 runs (8 k-points, spin-polarised): from 5.3 min (95 atoms, 11 steps) to 34 min (95 atoms, 16 steps) on 16 vCPUs, summing to 4.8 h.", "r²SCAN+rVV10 single point, 5 runs (spin-polarised): from 4.6 min (48 atoms, 160 k-points) to 20 min (95 atoms, 80 k-points) on 32 vCPUs, summing to 74 min.", "r²SCAN+rVV10 single point, 12 runs (spin-polarised): from 25 s (48 atoms, 16 k-points) to 8.4 min (95 atoms, 8 k-points) on 16 vCPUs, summing to 54 min.", "Together these used 131 vCPU-hours.", "Its runs, timed or not, include those on the perfect crystal, but not any shared ones behind its element's energy."]}}